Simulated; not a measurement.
{"formula": "Bi4CdSe7", "space_group": "P-3m1", "property": "spin–orbit splittings at the band edges", "method": {"name": "r²SCAN with spin–orbit coupling", "program": "dft", "known_error": "In our tests on 11 semiconductors with no atom heavier than tellurium, r²SCAN's split-off energies were typically 5% under the measured ones (in Carrier and Wei, arXiv:cond-mat/0403409), while its gaps are usually too narrow, and its spin splittings have had only one test against measurement (Sakano et al., arXiv:1205.3005)."}, "notes": ["The bands, and so the gap, were made self-consistent with spin–orbit coupling, with no atom moved.", "The crystal has an inversion, which with time reversal keeps every level twofold, so no band's spins are split.", "The remaining notes are on the crystal's structure and ground state.", "The ground state's two gaps alone don't show whether spin–orbit coupling has inverted the bands.", "Without spin–orbit coupling, the gap in r²SCAN+rVV10 of a compound of Pb, Bi or Po can be far wider than the real one, as it is in PbTe and Bi₂Te₃.", "With spin–orbit coupling a gap in r²SCAN+rVV10 is usually too narrow, unless the bands are inverted, so it needn't be nearer the real one than the gap without."], "caution": "Some of these results are doubtful; see the notes after them.", "values": {"r²SCAN_gap_without_the_coupling_eV": 0.71, "r²SCAN_gap_with_the_coupling_eV": 0.12, "valence_top_at": "Γ", "conduction_bottom_at": "Γ", "valence_spin_splitting_meV": 0, "valence_spin_splitting_coefficient_α_eV_Å": 0, "conduction_spin_splitting_meV": 0, "conduction_spin_splitting_coefficient_α_eV_Å": 0}, "structure": {"cell": {"a": 4.131, "c": 22.703}, "sites": [["Bi", "2d", "1/3", "2/3", 0.1541], ["Bi", "2d", "1/3", "2/3", 0.4146], ["Cd", "1a", 0, 0, 0], ["Se", "1b", 0, 0, 0.5], ["Se", "2c", 0, 0, 0.2221], ["Se", "2d", "1/3", "2/3", 0.6541], ["Se", "2d", "1/3", "2/3", 0.9324]], "relaxed_in": "r²SCAN+rVV10", "starting_structure": "a calculated one, made by putting other elements into a structure from the Materials Project or the Crystallography Open Database and relaxing it with the learned potential PET-OMat"}, "ground_state": {"method": "r²SCAN+rVV10", "program": "dft", "energy_above_hull_meV_per_atom": 3, "magnetic_order": "none"}, "notes_on_the_results": {"notes": ["In so narrow a gap the coupling may have inverted the bands, which this calculation doesn't check.", "Without the coupling, neither edge is a threefold level that lies clear of the other bands, so no split-off energy is given."]}, "run_times": {"this_property": ["r²SCAN single point (12 atoms, 36 k-points): 11 s on 4 vCPUs (Intel Xeon Platinum 8488C).", "r²SCAN single point (12 atoms, 144 k-points): 9 s on 4 vCPUs (AMD EPYC 9R45).", "r²SCAN single point with band energies, 2 runs (12 atoms, 144 k-points): 13 s (bands at 18 k-points) and 42 s (bands at 71 k-points) on 4 vCPUs.", "r²SCAN+SOC single point with band energies (12 atoms, 98 k-points, with a search for the band edges over many further k-points): 11 s on 16 vCPUs (AMD EPYC).", "Together these used 7.9 vCPU-minutes."]}}